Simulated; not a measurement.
{"step": "N2H4* → NH2NH* + H*", "covered_by": "cymene*, 1 in the cell, or 0.6 a nm²", "abbreviations": {"cymene": "p-cymene, C10H14"}, "face": "Ru(10-15)", "about": "Part of a network of reactions for the thermal atomic layer deposition of Ru on itself. The slab was cut from the crystal at rev-vdW-DF2's lattice (a = 2.711, c = 4.276 Å), and is 7.2 Å thick, with its lowest 50% of atoms held. It has narrow (0001) terraces, between steps of both close-packed sorts. In rev-vdW-DF2's tests of this slab with Cl, CO and an adatom, a finer k-mesh than the energies' moved an energy of adsorption by up to 0.01 eV (0.6%), a wider cell (where the site was the same) by 0.01 eV (0.6%), and more held layers by 0.13 eV (7.0%), where the percentages are of those energies' mean size.", "method": "Plane-wave PAW DFT in our DFT code. rev-vdW-DF2 made the structures and vibrations, from starts that learned potentials proposed, and r²SCAN+rVV10, optB88-vdW and RPBE are single points on those structures. optB88-vdW is close kin to rev-vdW-DF2, so their agreement shows little. RPBE has no dispersion, so it binds large fragments too weakly, to the slab and to each other. A star marks what is adsorbed. Energies are electronic, with no zero-point energy unless they say so. PET-MAD ran with D3 dispersion. The slab is Ru100, with its lowest 50 atoms held, in a cell of 1.69 nm² by 25 Å, with a dipole correction. Its k-mesh is 2×2 shifted for structures and 2×2 shifted for energies, which are extrapolated from a Gaussian smearing of 0.2 eV. Each energy had a search for lower electronic states. rev-vdW-DF2's also tested for a magnet, and the other methods have spin only where it found one. In a bond or a structure the slab's atoms are marked (s) and the layer's (l), and z is from the slab's highest atom under the layer alone. Atoms count as bonded within 1.22 times the sum of their covalent radii plus 0.1 Å, and hollows of different stacking aren't told apart. Wavenumbers are with the slab held still, so by the reduced mass the stretch of a bond to one of its atoms is too low, by up to about half where that atom is much the lighter. The layer is held still too, so the stretch of a heavy atom's bond to one of its light atoms can be several times too low. The layer's copies are spectators, and whatever the equation names is added to them. Every structure has that same count, which stay whole on the slab but are arranged anew, and its energy is taken against the layer alone, as its own search arranged it, which needn't be the lowest way. What is added can squeeze the spectators into the rest of a small cell, which can cost more than on a wide face at this coverage. Only a metal atom that is added, bare or in a complex, may bond to spectators, and not if one of its ligands is their like. Any other bond to one counts as another species, and so as another step. Whether such a layer would form, or last at a process's temperature, isn't tested here. Each reactant and product is at its lowest found, in a cell of its own with the whole layer.", "the_layer_alone_in_rev-vdW-DF2": {"copies_by_their_bonds": {"C to 1 Ru (×5); H to 1 Ru": 1}}, "search": "The learned potential PET-MAD began 18 scans and 40 guesses with the bonds half made, tried tops in 64 further arrangements of the spectators, and refined the lowest. DFT tried 3 of its lowest paths, and a lower one may exist. Moves between sites, of the spectators too, are taken to be faster than the step.", "known_errors": ["Against 15 barriers of small molecules on Ru, Rh, Ir and NiAl, derived from measurements (three are those of functionals that match molecular beams, one of them RPBE), the mean absolute error was 0.41 eV (46% of the mean size) in rev-vdW-DF2, 0.50 (55%) in r²SCAN+rVV10, 0.35 (39%) in optB88-vdW and 0.16 (18%) in RPBE. On average rev-vdW-DF2 put the 7 from the gas 0.56 eV (77%) too low, the 5 splittings on the surface 0.29 eV (31%) too low and the 3 recombinations 0.28 eV (22%) too high. In rev-vdW-DF2, 29 differences between them of over 0.2 eV (0.87 on average) were 58% off, and 86% had the right sign. So rev-vdW-DF2 missed our pass mark (0.2 eV and 25%, with differences under 50% off and 85% right in sign). RPBE met it. Trends between faces are barely tested. No measured case had a halogen, a precursor or a large ligand, or was on Mo or a silicide.", "That check is of clean faces. Among spectators only two values were checked, water's binding among O on Ru and CO's barrier to burning among O on Rh (with 0.44 of a layer, against the measured 0.5), and the mean absolute error was 0.18 eV (20% of the mean size) in rev-vdW-DF2, 0.33 (37%) in r²SCAN+rVV10, 0.18 (21%) in optB88-vdW and 0.27 (30%) in RPBE. These are too few for a pass.", "A lower arrangement may exist. A fragment that is no step's reactant has seldom had such a start.", "Of 161 random states and tops on covered faces, a search twice as long from another seed found one lower by over 0.1 eV for 29 (18%), by 1.12 eV at most, and only a higher one for 25. It found one for 1 of the 2 that had none.", "In 14 random cases with no spin in the narrower cells, VASP's r²SCAN+rVV10 gave the saddles' heights over their two ends within 0.008 eV of this program's on average (1.0% of their mean size), and 0.04 eV at worst."], "outcome": "The top is a saddle that was converged on DFT's forces, with a negative curvature along its mode. DFT relaxations from its two sides gave the structures before and after it. Those could stop at 0.05 eV/Å, so either may be a shelf and no true minimum.", "top_above_the_reactants_eV": {"covered": {"rev-vdW-DF2": 0.61, "r²SCAN+rVV10": 0.67, "optB88-vdW": 0.65, "RPBE": 0.73, "range": "0.12 eV, 18% of their mean size (0.06 eV without RPBE)"}, "clean": {"rev-vdW-DF2": 0.68, "r²SCAN+rVV10": 0.74, "optB88-vdW": 0.71, "RPBE": 0.81}}, "top_above_the_free_molecule_eV": {"covered": {"rev-vdW-DF2": -1.3, "r²SCAN+rVV10": -1.38, "optB88-vdW": -1.22, "RPBE": -0.22, "range": "1.16 eV, 113% of their mean size (0.16 eV without RPBE)", "signs": "agree"}, "clean": {"rev-vdW-DF2": -1.37, "r²SCAN+rVV10": -1.5, "optB88-vdW": -1.28, "RPBE": -0.39}}, "top_above_the_products_eV": {"covered": {"rev-vdW-DF2": 1.03, "r²SCAN+rVV10": 1.24, "optB88-vdW": 1.04, "RPBE": 0.93, "range": "0.31 eV, 29% of their mean size (0.21 eV without RPBE)"}, "clean": {"rev-vdW-DF2": 1.23, "r²SCAN+rVV10": 1.36, "optB88-vdW": 1.23, "RPBE": 1.21}}, "reaction_energy_eV": {"covered": {"rev-vdW-DF2": -0.42, "r²SCAN+rVV10": -0.57, "optB88-vdW": -0.39, "RPBE": -0.2, "range": "0.37 eV, 94% of their mean size (0.18 eV without RPBE)", "signs": "agree"}, "clean": {"rev-vdW-DF2": -0.56, "r²SCAN+rVV10": -0.62, "optB88-vdW": -0.52, "RPBE": -0.41}}, "rise_of_the_top_from_the_clean_face_eV": {"rev-vdW-DF2": 0.07, "r²SCAN+rVV10": 0.12, "optB88-vdW": 0.06, "RPBE": 0.17, "range": "0.11 eV, 105% of their mean size (0.06 eV without RPBE)", "signs": "agree"}, "rates": {"about": "By transition-state theory, at kT/h over the highest in free energy of the top and the two sides, with no tunnelling, diffusion or count of equivalent paths. Where two fragments meet, a constant is per site, and is to be multiplied by both coverages. The adsorbate's atoms vibrate harmonically on a rigid slab, with imaginary modes and those under 50 cm⁻¹ raised to that, which understates the entropy of what is loosely bound. They leave out the layer's own vibrations and the entropy of its arrangements.", "°C": [200, 300, 400], "forward": {"rev-vdW-DF2_zero_point_change_to_the_top_eV": -0.24, "rev-vdW-DF2_prefactor_over_the_top_at_300_°C_per_s": "6.3e+12", "log10_rate_constant_per_s": {"rev-vdW-DF2": [8.7, 9.5, 10.1], "r²SCAN+rVV10": [8.1, 9.0, 9.6], "optB88-vdW": [8.3, 9.1, 9.8], "RPBE": [7.5, 8.5, 9.2], "range": [1.2, 1.0, 0.9], "range_without_RPBE": [0.6, 0.5, 0.5]}}, "backward": {"rev-vdW-DF2_zero_point_change_to_the_top_eV": -0.08, "rev-vdW-DF2_prefactor_over_the_top_at_300_°C_per_s": "2.7e+13", "log10_rate_constant_per_s": {"rev-vdW-DF2": [3.2, 5.0, 6.4], "r²SCAN+rVV10": [1.0, 3.2, 4.8], "optB88-vdW": [3.1, 5.0, 6.3], "RPBE": [4.3, 5.9, 7.1], "range": [3.3, 2.7, 2.3], "range_without_RPBE": [2.2, 1.8, 1.6]}}, "from_the_gas": {"about": "Of an ideal gas that is trapped at every collision, and then either leaves or takes this step, on 15 sites a nm². It assumes a free way to where the path begins, which may be a ready hole in the layer, so the real chance may be orders of magnitude lower.", "collisions_per_site_and_s_at_10_Pa": [14000.0, 13000.0, 12000.0], "log10_chance_per_collision_if_the_way_in_is_free": {"rev-vdW-DF2": [0.0, 0.0, 0.0], "r²SCAN+rVV10": [0.0, 0.0, 0.0], "optB88-vdW": [0.0, 0.0, 0.0], "RPBE": [-0.4, -0.8, -1.1], "range": [0.4, 0.8, 1.1], "range_without_RPBE": [0.0, 0.0, 0.0]}}}, "in_rev-vdW-DF2": {"apart": {"N2H4*": "N to 1 Ru (×2)", "H*": "H to 2 Ru", "NH2NH*": "N to 2 Ru; N to 1 Ru"}, "along_the_path": {"before": {"eV_against_the_top_on_the_structures_mesh": -0.6, "parting_N1–H3_Å": 1.05, "bonded": "N to 1 Ru (×2)"}, "top": {"eV_against_the_top_on_the_structures_mesh": 0.0, "parting_N1–H3_Å": 1.52, "bonded": "N to 1 Ru (×2); H to 1 Ru"}, "after": {"eV_against_the_top_on_the_structures_mesh": -1.01, "parting_N1–H3_Å": 3.06, "bonded": "N to 1 Ru (×2); H to 3 Ru"}}, "at_the_top": {"bonds_to_the_slab_Å": {"N1–Ru(s)": [2.08], "H3–Ru(s)": [1.92], "N4–Ru(s)": [2.18]}, "own_bonds_Å": {"N1–H2": 1.03, "N1–N4": 1.44, "N4–H5": 1.03, "N4–H6": 1.04}, "bader_charge_e": -0.2, "bader_charges_e": {"N1": -0.67, "H2": 0.36, "H3": 0.05, "N4": -0.7, "H5": 0.38, "H6": 0.38}, "work_function_eV": {"the_layer_alone": 4.07, "with_it": 3.82}, "wavenumbers_cm-1": "1215i 115 175 181 358 424 471 546 786 898 930 1038 1192 1278 1531 3172 3313 3359", "to_the_nearest_spectators_Å": ["H2–H(l) 2.86"], "structure_Å": "N1 0.00 0.00 1.25; H2 -0.59 0.26 2.05; H3 -0.98 -0.57 0.24; N4 0.82 -1.15 1.53; H5 1.29 -1.07 2.44; H6 0.26 -2.02 1.49; Ru(s) 0.97 1.23 -0.12; Ru(s) -1.05 0.21 -1.51; Ru(s) 2.26 -1.09 -0.11; H(l) -0.86 3.07 2.52"}}, "notes": ["Some of the clean face's values are from a cell of another width."], "doubts": ["The barrier to getting through the layer from the gas has no estimate here, and may be what limits this step."], "run_times": ["a search for a fragment's layers with the learned potential PET-MAD (220 atoms): 4,286 s on 16 vCPUs (AMD EPYC).", "anneals by molecular dynamics, and relaxations with a learned potential, and not DFT (124 atoms): 98 s on one shared H100.", "relaxations with a learned potential, and not DFT (124 atoms): 2 s on one shared H100.", "rev-vdW-DF2 relaxation of a slab in our DFT code, 6 runs (124 atoms): 366 to 767 s each on 16 vCPUs (AMD EPYC, Intel Xeon).", "rev-vdW-DF2 single point on a slab in our DFT code, with a search for lower electronic states, 3 runs (124 to 130 atoms): 75 to 1,983 s each on 16 vCPUs (AMD EPYC, Intel Xeon).", "a search for a fragment's poses with the learned potential PET-MAD (106 atoms): 258 s on 16 vCPUs (AMD EPYC).", "a search for a step's saddles with the learned potential PET-MAD, 2 runs (106 to 130 atoms): 892 to 993 s each on 16 vCPUs (AMD EPYC, Intel Xeon).", "a search for a fragment's poses among spectators with the learned potential PET-MAD (130 atoms): 521 s on 16 vCPUs (Intel Xeon).", "rev-vdW-DF2 search for a saddle and its ends in our DFT code, with the learned potential PET-MAD choosing the steps (130 atoms): 2,474 s on 16 vCPUs (AMD EPYC).", "r²SCAN+rVV10 single point on a slab in our DFT code, with a search for lower electronic states, 2 runs (124 to 130 atoms): 368 to 1,070 s each on 16 vCPUs (AMD EPYC, Intel Xeon).", "optB88-vdW single point on a slab in our DFT code, with a search for lower electronic states, 2 runs (124 to 130 atoms): 65 to 283 s each on 16 vCPUs (AMD EPYC, Intel Xeon).", "RPBE single point on a slab in our DFT code, with a search for lower electronic states, 2 runs (124 to 130 atoms): 129 to 171 s each on 16 vCPUs (Intel Xeon).", "rev-vdW-DF2 force constants of an adsorbate by finite differences in our DFT code (130 atoms): 1,415 s on 16 vCPUs (AMD EPYC)."]}